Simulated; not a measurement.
{"formula": "Gd4MgRh", "space_group": "F-43m", "property": "surface energy and work function", "of": {"face": "(1 1 0)", "termination": "Mg, with Rh at 0.57 Å, 5 Gd at 1.50 Å and Gd6Mg2Rh2 at 3.34 Å beneath it as cut"}, "method": {"name": "r²SCAN on a slab", "program": "dft", "known_error": "In our r²SCAN tests on four faces of Fe and Ni, work functions were 0.25 to 1.0 eV too low, and Fe's mean surface energy matched measurement; other magnets' are untested."}, "notes": ["The slab was started in the crystal's magnetic order, and no other was tried at the face.", "The surface stress is rough: in our test on one face of a metal, it went from 0.8 to 1.9 N/m with the mesh and the thickness.", "The moments are sizes, for each element's outermost atoms, however deep those lie. Each is within a sphere whose radius is about 0.4 of its atom's shortest bond, so a change in that bond at the face changes the value by that alone.", "The cut isn't flat, but goes round some atoms.", "The cut breaks 19.1 Gd–Gd (3.54 to 3.74 Å), 10.3 Gd–Mg (3.55 to 3.58 Å), 8.8 Gd–Rh (2.83 to 3.55 Å) and 4.4 Mg–Mg (3.08 to 3.11 Å) bonds per nm², for the two new faces together.", "The slab is bare and stoichiometric. A learned potential (PET-OMat, with Tb for Gd) chose its cut and starting positions, from which r²SCAN relaxed it. A reconstruction may have been missed, and no other thickness was tried.", "The remaining notes are on the crystal's structure and ground state.", "r²SCAN can choose the wrong magnetic order in a metal."], "caution": "The crystal's structure or ground state is in some doubt; see the notes after the results.", "structure": {"cell": {"a": 13.855}, "sites": [["Gd", "16e", 0.0959, 0.0959, 0.0959], ["Gd", "24f", 0.3133, 0, 0], ["Gd", "24g", 0.5621, 0.25, 0.25], ["Mg", "16e", 0.329, 0.329, 0.329], ["Rh", "16e", 0.8914, 0.8914, 0.8914]], "relaxed_in": "r²SCAN", "starting_structure": "a calculated one from the Materials Project", "slab": {"atoms": 72, "thickness_A": 14.7, "surface_cell": {"a": 9.81, "b": 13.85, "gamma": 89.7}}}, "values": {"surface_energy_J_per_m2": 1.09, "work_function_eV": 3.29, "tensile_surface_stress_averaged_over_directions_N_per_m": 0.6, "outer_atoms_move_out_from_slab_middle_A": {"Mg": -0.09}, "moment_within_spheres_of_topmost_atoms_μB": {"Gd": {"least": 7.09, "greatest": 7.5}}, "their_moment_within_spheres_in_the_crystal_μB": {"Gd": {"least": 7.12, "greatest": 7.49}}}, "ground_state": {"method": "r²SCAN", "program": "dft", "energy_above_hull_meV_per_atom": 0, "magnetic_order": "ferrimagnetic", "kind_of_order_is_decided_in_this_method": false}, "notes_on_the_results": {"notes": ["The remaining notes are on the crystal's structure and ground state.", "The magnetic order is undecided, since the lowest states are too close to rank with confidence.", "In its magnetic order, a distortion strains the crystal by up to 0.4% and shifts atoms by up to 0.05 Å, which is averaged out in the structure that is given."]}, "run_times": {"this_property": ["The learned potential PET-OMat, first guess at the structure, which DFT may not use (24 atoms): 8 s on 4 vCPUs (AMD EPYC).", "The learned potential PET-OMat, screening and relaxations of candidate slabs, 3 runs (at most 96 atoms): from 58 s (1 face) to 2.6 min (8 faces) on 16 vCPUs (AMD EPYC), summing to 5.5 min.", "r²SCAN relaxation in a fixed cell, 3 runs (48 atoms, 16 k-points, spin-polarised, cell with vacuum): from 12 min (7 steps) to 22 min (6 steps) on 16 vCPUs (Intel Xeon), summing to 53 min.", "r²SCAN relaxation in a fixed cell (72 atoms, 12 k-points, spin-polarised, cell with vacuum, 6 steps): 12 min on 32 vCPUs (Intel Xeon).", "r²SCAN single point, 5 runs (spin-polarised): from 13 min to 16 min (both of those: 48 atoms, 36 k-points, cell with vacuum) on 16 vCPUs (Intel Xeon), summing to 73 min.", "r²SCAN single point, 2 runs (spin-polarised): 8.5 min (72 atoms, 24 k-points, cell with vacuum) and 12 min (24 atoms, 336 k-points) on 32 vCPUs.", "Together these used 52 vCPU-hours.", "These runs were for 4 cuts of its faces together."]}}